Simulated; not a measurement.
{"formula": "ZnMnGa4S8", "space_group": "P-4", "property": "band gap", "method": {"name": "HSE06, without phonons or spin–orbit coupling", "program": "dft", "known_error": "In our tests on eight chalcogenides of divalent manganese, HSE06 missed the measured gap by 0.3 eV on average, and was about 1 eV too narrow in the one oxide."}, "notes": ["Whether the gap is direct is judged in the zone of the magnetic cell, which is twice as large as the crystal's primitive cell and folds its bands.", "Excitations within a partly filled d shell can absorb light far below this gap.", "The remaining notes are on the crystal's structure and ground state.", "r²SCAN can choose the wrong magnetic order, or give one to a crystal that really has none."], "values": {"band_gap_eV": 3.43, "gap_type": "direct", "least_direct_gap_eV": 3.43}, "structure": {"cell": {"a": 5.377, "c": 10.355}, "sites": [["Zn", "1a", 0, 0, 0], ["Mn", "1d", 0.5, 0.5, 0.5], ["Ga", "1b", 0, 0, 0.5], ["Ga", "1c", 0.5, 0.5, 0], ["Ga", "2g", 0, 0.5, 0.2478], ["S", "4h", 0.2385, 0.2426, 0.6324], ["S", "4h", 0.2523, 0.7421, 0.8712]], "relaxed_in": "r²SCAN", "starting_structure": "a calculated one, made by putting other elements into a structure from the Materials Project or the Crystallography Open Database and relaxing it with the learned potential PET-OMat"}, "ground_state": {"method": "r²SCAN", "program": "dft", "energy_above_hull_meV_per_atom": 1, "band_gap_eV": 2.54, "magnetic_order": "antiferromagnetic"}, "run_times": {"this_property": ["HSE06 single point with band energies (28 atoms, 12 k-points, bands at 7 k-points, spin-polarised): 1.8 min on 32 vCPUs (AMD EPYC)."]}}